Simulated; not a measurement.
{"material": "monolayer ZrNCl on Au(110)", "family": "contacts to monolayer semiconductors", "design": {"channel": "ZrNCl", "contact": "Au", "face": "(110)"}, "system": "monolayer ZrNCl on Au(110)", "channel": "ZrNCl", "contact": "Au", "contact_structure": "fcc", "contact_face": "(110)", "method": "One unstrained sheet on a slab of the contact, relaxed in r²SCAN+rVV10 by our DFT code, with 0.1 eV of Gaussian smearing, from a structure that the learned potential PET-MAD had chosen and relaxed. The free sheet's HSE06 band edges, with spin–orbit shifts from r²SCAN in VASP, are placed by the electrostatic potential at the sheet's innermost atoms. The values are the cells' weighted mean.", "check_against_measurements": {"summary": "Against published spectra of 18 monolayers on clean conductors (such as those of Bruix et al.), hole barriers were 0.20 eV off (root mean square, and 0.64 at worst), and the change from one channel to another 0.13 eV off, while three monolayer transistors' electron barriers (Xing et al. and Liu et al.) were 0.16 to 0.63 eV under the calculated ones. The change from one contact to another is much less sure: in those spectra it was 0.23 eV off, no better than predicting no change (0.20), and in devices, mostly of thicker flakes that were calculated as one sheet, it was 0.34 eV off against 0.42, a gain that rests on one laboratory's series, with only 5 of 14 large calculated changes measured at half their size or more. One more measured contact gave no result, as its relaxation didn't settle. A later comparison, with one spectrum each of MoSSe, WSSe, PtTe₂, phosphorene, arsenene and PbI₂ (such as that of Sakano et al.), was worse: their hole barriers were 0.38 eV off (0.73 for phosphorene), and a change of channel 0.41 eV, against 0.73 for predicting none. Beyond those, only the dichalcogenides of Mo and W, PtSe₂, InSe and GaSe were compared. The other properties, the metallic compounds and most of the other contacts weren't.", "properties": {"electron barrier": {"bar": "missed, with an error of 0.23 eV in a change of contact in spectra, against 0.20 for predicting no change, though it met the bar in devices and, over all the spectra, for a change of channel", "least_change_taken_as_resolved": "0.45 eV"}, "hole barrier": {"bar": "missed, with an error of 0.23 eV in a change of contact in spectra, against 0.20 for predicting no change, though it met the bar in devices and, over all the spectra, for a change of channel", "least_change_taken_as_resolved": "0.45 eV"}}, "failed": {"a barrier's change between two contacts, against spectra": "an error in a change of 0.23 eV, against a bar of 0.40 and 0.20 for predicting no change, though it beat that against devices"}}, "limits": "This is an ideal, clean and static contact to an undoped sheet, unlike a metal that is evaporated straight onto one. The free sheet's edges are moved rigidly, which leaves out the contact's screening of the gap and the mixing of their states. Barriers read from transistors can be far lower. Only pure Fe, Co and Ni have spin, and no charge density wave is looked for, though a contact's free top layer can relax into one. The sheet can shift one thin slab's work function by up to about 0.3 eV.", "definitions": "The electron barrier is the sheet's conduction edge less the Fermi level, and the hole barrier the Fermi level less its valence edge. The spacing is between the two facing planes of atoms. The work of separation parts the two without letting either relax.", "free_sheet": {"structure": "β", "lattice_A": [3.604, 3.604], "ionisation_energy_eV": 7.379, "electron_affinity_eV": 4.498}, "values": {"electron_barrier_eV": 0.219, "hole_barrier_eV": 2.663, "work_function_of_slab_underside_eV": 5.026, "vacuum_level_change_on_adding_sheet_eV": -0.268, "rigid_work_of_separation_J_per_m2": 0.379, "spacing_between_outer_planes_A": 2.864}, "cells": [{"contact_thickness": "6 planes", "contact_strains": [0.0244, -0.0053], "area_A2": 157.45, "weight": 0.5, "values": {"electron_barrier_eV": 0.21, "hole_barrier_eV": 2.671, "work_function_of_slab_underside_eV": 4.963, "vacuum_level_change_on_adding_sheet_eV": -0.21, "rigid_work_of_separation_J_per_m2": 0.384, "spacing_between_outer_planes_A": 2.839}, "largest_force_eV_per_A": 0.02, "structure_from_learned_potential": {"cell_A": [[-7.207, 0.0, 0.0], [1.802, -21.846, 0.0], [0.0, 0.0, 30.196]], "symbols": ["Zr", "Zr", "N", "N", "Cl", "Cl", "Zr", "Zr", "N", "N", "Cl", "Cl", "Zr", "Zr", "N", "N", "Cl", "Cl", "Zr", "Zr", "N", "N", "Cl", "Cl", "Zr", "Zr", "N", "N", "Cl", "Cl", "Zr", "Zr", "N", "N", "Cl", "Cl", "Zr", "Zr", "N", "N", "Cl", "Cl", "Zr", "Zr", "N", "N", "Cl", "Cl", "Zr", "Zr", "N", "N", "Cl", "Cl", "Zr", "Zr", "N", "N", "Cl", "Cl", "Zr", "Zr", "N", "N", "Cl", "Cl", "Zr", "Zr", "N", "N", "Cl", "Cl", "Zr", "Zr", "N", "N", "Cl", "Cl", "Zr", "Zr", "N", "N", "Cl", "Cl", "Au", "Au", "Au", "Au", "Au", "Au", "Au", "Au", "Au", "Au", "Au", "Au", "Au", "Au", "Au", "Au", "Au", "Au", "Au", "Au", "Au", "Au", "Au", "Au", "Au", "Au", "Au", "Au", "Au", "Au", "Au", "Au", "Au", "Au", "Au", "Au", "Au", "Au", "Au", "Au", "Au", "Au", "Au", "Au", "Au", "Au", "Au", "Au", "Au", "Au", "Au", "Au", "Au", "Au", "Au", "Au", "Au", "Au", "Au", "Au", "Au", "Au", "Au", "Au", "Au", "Au", "Au", "Au", "Au", "Au", "Au", "Au", "Au", "Au", "Au", "Au", "Au", "Au"], "positions_A": [[-3.586, -21.437, 21.394], [-1.786, -20.399, 18.78], [-3.589, -21.438, 19.21], [-1.785, -20.4, 20.935], [-3.588, -19.358, 23.195], [-3.58, -19.352, 16.934], [-5.386, -18.315, 21.394], [-3.582, -17.276, 18.782], [-5.387, -18.315, 19.209], [-3.584, -17.277, 20.935], [-5.389, -16.238, 23.196], [-5.382, -16.242, 16.93], [0.018, -21.436, 21.396], [1.818, -20.395, 18.782], [0.019, -21.436, 19.212], [1.82, -20.396, 20.935], [0.015, -19.358, 23.196], [0.016, -19.36, 16.932], [-1.783, -18.318, 21.395], [0.014, -17.277, 18.781], [-1.783, -18.32, 19.213], [0.018, -17.279, 20.936], [-1.786, -16.238, 23.196], [-1.778, -16.235, 16.94], [-3.584, -15.195, 21.394], [-1.78, -14.158, 18.782], [-3.586, -15.196, 19.211], [-1.782, -14.159, 20.935], [-3.587, -13.117, 23.195], [-3.577, -13.116, 16.939], [-5.385, -12.074, 21.396], [-3.584, -11.032, 18.786], [-5.383, -12.075, 19.213], [-3.584, -11.034, 20.938], [-5.39, -9.996, 23.196], [-5.384, -9.994, 16.944], [0.021, -15.197, 21.396], [1.818, -14.153, 18.783], [0.023, -15.199, 19.213], [1.821, -14.156, 20.937], [0.016, -13.117, 23.196], [0.023, -13.118, 16.943], [-1.781, -12.075, 21.394], [0.02, -11.037, 18.778], [-1.783, -12.077, 19.213], [0.02, -11.038, 20.934], [-1.784, -9.994, 23.195], [-1.784, -9.995, 16.944], [-3.583, -8.951, 21.396], [-1.781, -7.911, 18.781], [-3.583, -8.952, 19.214], [-1.781, -7.912, 20.935], [-3.587, -6.874, 23.196], [-3.59, -6.871, 16.943], [-5.387, -5.833, 21.396], [-3.59, -4.793, 18.784], [-5.388, -5.836, 19.215], [-3.586, -4.794, 20.938], [-5.391, -3.751, 23.196], [-5.389, -3.754, 16.944], [0.019, -8.955, 21.394], [1.818, -7.916, 18.784], [0.018, -8.957, 19.213], [1.82, -7.916, 20.938], [0.016, -6.872, 23.195], [0.017, -6.876, 16.944], [-1.782, -5.83, 21.393], [0.021, -4.793, 18.78], [-1.784, -5.83, 19.21], [0.02, -4.791, 20.934], [-1.785, -3.752, 23.195], [-1.796, -3.745, 16.936], [-3.585, -2.712, 21.396], [-1.79, -1.67, 18.782], [-3.586, -2.713, 19.215], [-1.784, -1.671, 20.936], [-3.589, -0.632, 23.196], [-3.59, -0.633, 16.938], [0.018, -2.71, 21.392], [1.82, -1.674, 18.778], [0.015, -2.71, 19.207], [1.82, -1.673, 20.933], [0.016, -0.631, 23.195], [0.01, -0.621, 16.93], [-0.557, -20.171, 14.057], [-0.436, -15.114, 14.049], [-2.915, -18.474, 14.056], [-0.279, -10.075, 14.067], [-2.784, -13.436, 14.044], [-5.284, -16.809, 14.052], [-0.131, -5.042, 14.051], [-2.639, -8.398, 14.062], [-5.144, -11.757, 14.045], [0.009, 0.007, 14.052], [-2.492, -3.358, 14.046], [-4.996, -6.718, 14.048], [-4.839, -1.684, 14.058], [-5.34, -19.322, 12.824], [-5.212, -14.281, 12.83], [-0.497, -17.642, 12.831], [-5.065, -9.237, 12.827], [-0.358, -12.594, 12.826], [-2.856, -15.961, 12.828], [-4.917, -4.196, 12.823], [-0.214, -7.562, 12.826], [-2.707, -10.911, 12.83], [-2.978, -21.002, 12.833], [-0.062, -2.518, 12.834], [-2.564, -5.882, 12.83], [-2.422, -0.835, 12.825], [-2.911, -18.485, 11.214], [-2.772, -13.444, 11.214], [-5.267, -16.805, 11.214], [-2.633, -8.402, 11.214], [-5.128, -11.763, 11.214], [-0.416, -15.124, 11.214], [-2.495, -3.361, 11.214], [-4.99, -6.722, 11.214], [-0.277, -10.083, 11.214], [-0.554, -20.166, 11.214], [-4.851, -1.68, 11.214], [-0.139, -5.041, 11.214], [-7.207, 0.0, 11.214], [-0.485, -17.645, 9.847], [-0.346, -12.603, 9.847], [-2.841, -15.964, 9.847], [-0.208, -7.562, 9.847], [-2.703, -10.923, 9.847], [-5.198, -14.284, 9.847], [-0.069, -2.521, 9.847], [-2.564, -5.882, 9.847], [-5.059, -9.242, 9.847], [-5.336, -19.325, 9.847], [-2.426, -0.84, 9.847], [-4.92, -4.201, 9.847], [-2.98, -21.006, 9.847], [-5.267, -16.805, 8.23], [-5.128, -11.763, 8.23], [-0.416, -15.124, 8.23], [-4.99, -6.722, 8.23], [-0.277, -10.083, 8.23], [-2.772, -13.444, 8.23], [-4.851, -1.68, 8.23], [-0.139, -5.041, 8.23], [-2.633, -8.402, 8.23], [-2.911, -18.485, 8.23], [0.0, 0.0, 8.23], [-2.495, -3.361, 8.23], [-0.554, -20.166, 8.23], [-2.841, -15.964, 7.0], [-2.703, -10.923, 7.0], [-5.198, -14.284, 7.0], [-2.564, -5.882, 7.0], [-5.059, -9.242, 7.0], [-0.346, -12.603, 7.0], [-2.426, -0.84, 7.0], [-4.92, -4.201, 7.0], [-0.208, -7.562, 7.0], [-0.485, -17.645, 7.0], [-2.98, -21.006, 7.0], [-0.069, -2.521, 7.0], [-5.336, -19.325, 7.0]]}, "structure_after_dft": {"cell_A": [[-7.207, 0.0, 0.0], [1.802, -21.846, 0.0], [0.0, 0.0, 30.196]], "symbols": ["Zr", "Zr", "N", "N", "Cl", "Cl", "Zr", "Zr", "N", "N", "Cl", "Cl", "Zr", "Zr", "N", "N", "Cl", "Cl", "Zr", "Zr", "N", "N", "Cl", "Cl", "Zr", "Zr", "N", "N", "Cl", "Cl", "Zr", "Zr", "N", "N", "Cl", "Cl", "Zr", "Zr", "N", "N", "Cl", "Cl", "Zr", "Zr", "N", "N", "Cl", "Cl", "Zr", "Zr", "N", "N", "Cl", "Cl", "Zr", "Zr", "N", "N", "Cl", "Cl", "Zr", "Zr", "N", "N", "Cl", "Cl", "Zr", "Zr", "N", "N", "Cl", "Cl", "Zr", "Zr", "N", "N", "Cl", "Cl", "Zr", "Zr", "N", "N", "Cl", "Cl", "Au", "Au", "Au", "Au", "Au", "Au", "Au", "Au", "Au", "Au", "Au", "Au", "Au", "Au", "Au", "Au", "Au", "Au", "Au", "Au", "Au", "Au", "Au", "Au", "Au", "Au", "Au", "Au", "Au", "Au", "Au", "Au", "Au", "Au", "Au", "Au", "Au", "Au", "Au", "Au", "Au", "Au", "Au", "Au", "Au", "Au", "Au", "Au", "Au", "Au", "Au", "Au", "Au", "Au", "Au", "Au", "Au", "Au", "Au", "Au", "Au", "Au", "Au", "Au", "Au", "Au", "Au", "Au", "Au", "Au", "Au", "Au", "Au", "Au", "Au", "Au", "Au", "Au"], "positions_A": [[-3.589, -21.436, 21.322], [-1.787, -20.399, 18.707], [-3.59, -21.437, 19.147], [-1.788, -20.398, 20.869], [-3.588, -19.356, 23.126], [-3.584, -19.358, 16.878], [-5.388, -18.316, 21.32], [-3.582, -17.277, 18.708], [-5.387, -18.315, 19.145], [-3.585, -17.277, 20.868], [-5.386, -16.239, 23.126], [-5.379, -16.237, 16.883], [0.014, -21.435, 21.324], [1.816, -20.398, 18.711], [0.015, -21.436, 19.15], [1.816, -20.396, 20.869], [0.016, -19.356, 23.127], [0.02, -19.358, 16.878], [-1.784, -18.317, 21.322], [0.016, -17.276, 18.709], [-1.783, -18.319, 19.148], [0.018, -17.278, 20.869], [-1.783, -16.239, 23.127], [-1.776, -16.236, 16.881], [-3.582, -15.196, 21.322], [-1.777, -14.156, 18.709], [-3.582, -15.195, 19.148], [-1.779, -14.158, 20.871], [-3.581, -13.118, 23.129], [-3.577, -13.116, 16.891], [-5.382, -12.074, 21.328], [-3.58, -11.03, 18.718], [-5.38, -12.073, 19.155], [-3.58, -11.033, 20.877], [-5.384, -9.996, 23.134], [-5.379, -9.99, 16.894], [0.021, -15.197, 21.324], [1.822, -14.152, 18.714], [0.024, -15.197, 19.151], [1.823, -14.156, 20.873], [0.022, -13.118, 23.13], [0.027, -13.115, 16.887], [-1.778, -12.076, 21.326], [0.024, -11.035, 18.712], [-1.779, -12.075, 19.154], [0.023, -11.036, 20.875], [-1.779, -9.995, 23.133], [-1.784, -9.995, 16.896], [-3.582, -8.951, 21.33], [-1.779, -7.911, 18.718], [-3.582, -8.95, 19.159], [-1.78, -7.911, 20.878], [-3.584, -6.872, 23.135], [-3.588, -6.865, 16.898], [-5.389, -5.832, 21.332], [-3.591, -4.792, 18.718], [-5.39, -5.833, 19.16], [-3.588, -4.791, 20.879], [-5.391, -3.747, 23.133], [-5.392, -3.753, 16.889], [0.021, -8.954, 21.33], [1.821, -7.913, 18.716], [0.02, -8.954, 19.158], [1.822, -7.914, 20.879], [0.019, -6.87, 23.135], [0.013, -6.874, 16.895], [-1.784, -5.829, 21.329], [0.019, -4.794, 18.715], [-1.786, -5.828, 19.157], [0.017, -4.79, 20.876], [-1.786, -3.748, 23.132], [-1.797, -3.747, 16.893], [-3.59, -2.71, 21.329], [-1.792, -1.672, 18.715], [-3.591, -2.711, 19.157], [-1.789, -1.67, 20.874], [-3.59, -0.628, 23.13], [-3.589, -0.632, 16.882], [0.014, -2.709, 21.325], [1.818, -1.675, 18.709], [0.012, -2.709, 19.151], [1.815, -1.671, 20.872], [0.015, -0.628, 23.128], [0.008, -0.631, 16.883], [-0.552, -20.168, 14.051], [-0.456, -15.117, 14.055], [-2.918, -18.48, 14.052], [-0.293, -10.081, 14.047], [-2.806, -13.444, 14.046], [-5.296, -16.805, 14.044], [-0.103, -5.047, 14.051], [-2.634, -8.402, 14.042], [-5.168, -11.755, 14.05], [0.025, 0.003, 14.044], [-2.465, -3.358, 14.046], [-4.978, -6.719, 14.052], [-4.817, -1.686, 14.054], [-5.338, -19.324, 12.849], [-5.233, -14.276, 12.853], [-0.504, -17.64, 12.849], [-5.067, -9.237, 12.854], [-0.378, -12.6, 12.853], [-2.87, -15.963, 12.85], [-4.892, -4.203, 12.852], [-0.201, -7.563, 12.853], [-2.728, -10.922, 12.854], [-2.966, -21.008, 12.849], [-0.038, -2.527, 12.853], [-2.543, -5.882, 12.855], [-2.401, -0.839, 12.85], [-2.911, -18.485, 11.254], [-2.772, -13.444, 11.254], [-5.267, -16.805, 11.254], [-2.633, -8.402, 11.254], [-5.128, -11.763, 11.254], [-0.416, -15.124, 11.254], [-2.495, -3.361, 11.254], [-4.99, -6.722, 11.254], [-0.277, -10.083, 11.254], [-0.554, -20.166, 11.254], [-4.851, -1.68, 11.254], [-0.139, -5.041, 11.254], [-7.207, 0.0, 11.254], [-0.485, -17.645, 9.946], [-0.346, -12.603, 9.946], [-2.841, -15.964, 9.946], [-0.208, -7.562, 9.946], [-2.703, -10.923, 9.946], [-5.198, -14.284, 9.946], [-0.069, -2.521, 9.946], [-2.564, -5.882, 9.946], [-5.059, -9.242, 9.946], [-5.336, -19.325, 9.946], [-2.426, -0.84, 9.946], [-4.92, -4.201, 9.946], [-2.98, -21.006, 9.946], [-5.267, -16.805, 8.348], [-5.128, -11.763, 8.348], [-0.416, -15.124, 8.348], [-4.99, -6.722, 8.348], [-0.277, -10.083, 8.348], [-2.772, -13.444, 8.348], [-4.851, -1.68, 8.348], [-0.139, -5.041, 8.348], [-2.633, -8.402, 8.348], [-2.911, -18.485, 8.348], [0.0, 0.0, 8.348], [-2.495, -3.361, 8.348], [-0.554, -20.166, 8.348], [-2.841, -15.964, 7.143], [-2.703, -10.923, 7.143], [-5.198, -14.284, 7.143], [-2.564, -5.882, 7.143], [-5.059, -9.242, 7.143], [-0.346, -12.603, 7.143], [-2.426, -0.84, 7.143], [-4.92, -4.201, 7.143], [-0.208, -7.562, 7.143], [-0.485, -17.645, 7.143], [-2.98, -21.006, 7.143], [-0.069, -2.521, 7.143], [-5.336, -19.325, 7.143]]}}, {"contact_thickness": "7 planes", "contact_strains": [0.0244, -0.0053], "area_A2": 157.45, "weight": 0.5, "values": {"electron_barrier_eV": 0.227, "hole_barrier_eV": 2.654, "work_function_of_slab_underside_eV": 5.089, "vacuum_level_change_on_adding_sheet_eV": -0.325, "rigid_work_of_separation_J_per_m2": 0.375, "spacing_between_outer_planes_A": 2.889}, "largest_force_eV_per_A": 0.038, "structure_from_learned_potential": {"cell_A": [[-7.207, 0.0, 0.0], [1.802, -21.846, 0.0], [0.0, 0.0, 31.614]], "symbols": ["Zr", "Zr", "N", "N", "Cl", "Cl", "Zr", "Zr", "N", "N", "Cl", "Cl", "Zr", "Zr", "N", "N", "Cl", "Cl", "Zr", "Zr", "N", "N", "Cl", "Cl", "Zr", "Zr", "N", "N", "Cl", "Cl", "Zr", "Zr", "N", "N", "Cl", "Cl", "Zr", "Zr", "N", "N", "Cl", "Cl", "Zr", "Zr", "N", "N", "Cl", "Cl", "Zr", "Zr", "N", "N", "Cl", "Cl", "Zr", "Zr", "N", "N", "Cl", "Cl", "Zr", "Zr", "N", "N", "Cl", "Cl", "Zr", "Zr", "N", "N", "Cl", "Cl", "Zr", "Zr", "N", "N", "Cl", "Cl", "Zr", "Zr", "N", "N", "Cl", "Cl", "Au", "Au", "Au", "Au", "Au", "Au", "Au", "Au", "Au", "Au", "Au", "Au", "Au", "Au", "Au", "Au", "Au", "Au", "Au", "Au", "Au", "Au", "Au", "Au", "Au", "Au", "Au", "Au", "Au", "Au", "Au", "Au", "Au", "Au", "Au", "Au", "Au", "Au", "Au", "Au", "Au", "Au", "Au", "Au", "Au", "Au", "Au", "Au", "Au", "Au", "Au", "Au", "Au", "Au", "Au", "Au", "Au", "Au", "Au", "Au", "Au", "Au", "Au", "Au", "Au", "Au", "Au", "Au", "Au", "Au", "Au", "Au", "Au", "Au", "Au", "Au", "Au", "Au", "Au", "Au", "Au", "Au", "Au", "Au", "Au", "Au", "Au", "Au", "Au", "Au", "Au"], "positions_A": [[-3.583, -21.436, 22.809], [-1.784, -20.4, 20.195], [-3.586, -21.437, 20.623], [-1.782, -20.4, 22.35], [-3.585, -19.357, 24.611], [-3.576, -19.349, 18.346], [-5.383, -18.314, 22.81], [-3.578, -17.275, 20.199], [-5.384, -18.314, 20.624], [-3.581, -17.277, 22.351], [-5.386, -16.238, 24.612], [-5.378, -16.243, 18.34], [0.021, -21.435, 22.811], [1.821, -20.394, 20.199], [0.022, -21.435, 20.626], [1.823, -20.395, 22.351], [0.018, -19.358, 24.612], [0.018, -19.36, 18.344], [-1.78, -18.318, 22.811], [0.017, -17.276, 20.198], [-1.779, -18.32, 20.628], [0.021, -17.279, 22.352], [-1.783, -16.238, 24.612], [-1.773, -16.234, 18.354], [-3.581, -15.194, 22.81], [-1.776, -14.157, 20.199], [-3.583, -15.195, 20.625], [-1.778, -14.159, 22.351], [-3.583, -13.117, 24.612], [-3.571, -13.116, 18.35], [-5.381, -12.073, 22.813], [-3.58, -11.03, 20.204], [-5.378, -12.075, 20.629], [-3.58, -11.033, 22.355], [-5.386, -9.996, 24.614], [-5.38, -9.994, 18.36], [0.024, -15.196, 22.812], [1.822, -14.152, 20.201], [0.027, -15.199, 20.628], [1.824, -14.156, 22.354], [0.019, -13.117, 24.613], [0.028, -13.118, 18.36], [-1.778, -12.075, 22.81], [0.024, -11.037, 20.198], [-1.78, -12.077, 20.629], [0.024, -11.038, 22.352], [-1.781, -9.994, 24.612], [-1.779, -9.994, 18.359], [-3.579, -8.95, 22.813], [-1.777, -7.91, 20.2], [-3.579, -8.951, 20.63], [-1.778, -7.91, 22.352], [-3.584, -6.873, 24.613], [-3.589, -6.87, 18.357], [-5.384, -5.832, 22.813], [-3.589, -4.792, 20.201], [-5.385, -5.835, 20.632], [-3.583, -4.793, 22.354], [-5.388, -3.75, 24.612], [-5.386, -3.754, 18.359], [0.023, -8.954, 22.812], [1.821, -7.916, 20.201], [0.022, -8.957, 20.63], [1.824, -7.915, 22.355], [0.019, -6.871, 24.612], [0.019, -6.876, 18.361], [-1.779, -5.829, 22.81], [0.025, -4.793, 20.197], [-1.781, -5.828, 20.626], [0.023, -4.79, 22.35], [-1.782, -3.751, 24.612], [-1.797, -3.742, 18.348], [-3.583, -2.711, 22.813], [-1.788, -1.669, 20.2], [-3.583, -2.712, 20.63], [-1.782, -1.67, 22.352], [-3.587, -0.631, 24.612], [-3.587, -0.632, 18.352], [0.021, -2.709, 22.808], [1.824, -1.674, 20.194], [0.017, -2.708, 20.621], [1.822, -1.672, 22.349], [0.019, -0.63, 24.611], [0.012, -0.618, 18.34], [-0.559, -20.174, 15.509], [-0.443, -15.116, 15.496], [-2.92, -18.478, 15.503], [-0.284, -10.076, 15.506], [-2.791, -13.438, 15.494], [-5.291, -16.81, 15.499], [-0.128, -5.045, 15.498], [-2.642, -8.401, 15.503], [-5.152, -11.758, 15.491], [0.01, 0.003, 15.498], [-2.488, -3.36, 15.494], [-4.996, -6.72, 15.498], [-4.836, -1.688, 15.506], [-5.344, -19.325, 14.274], [-5.218, -14.282, 14.279], [-0.501, -17.645, 14.282], [-5.067, -9.238, 14.276], [-0.364, -12.598, 14.276], [-2.861, -15.963, 14.278], [-4.916, -4.199, 14.274], [-0.214, -7.562, 14.276], [-2.713, -10.916, 14.278], [-2.978, -21.006, 14.284], [-0.06, -2.521, 14.282], [-2.564, -5.883, 14.279], [-2.42, -0.837, 14.274], [-2.911, -18.485, 12.688], [-2.772, -13.444, 12.688], [-5.267, -16.805, 12.688], [-2.633, -8.402, 12.688], [-5.128, -11.763, 12.688], [-0.416, -15.124, 12.688], [-2.495, -3.361, 12.688], [-4.99, -6.722, 12.688], [-0.277, -10.083, 12.688], [-0.554, -20.166, 12.688], [-4.851, -1.68, 12.688], [-0.139, -5.041, 12.688], [-7.207, 0.0, 12.688], [-0.485, -17.645, 11.244], [-0.346, -12.603, 11.244], [-2.841, -15.964, 11.244], [-0.208, -7.562, 11.244], [-2.703, -10.923, 11.244], [-5.198, -14.284, 11.244], [-0.069, -2.521, 11.244], [-2.564, -5.882, 11.244], [-5.059, -9.242, 11.244], [-5.336, -19.325, 11.244], [-2.426, -0.84, 11.244], [-4.92, -4.201, 11.244], [-2.98, -21.006, 11.244], [-5.267, -16.805, 9.827], [-5.128, -11.763, 9.827], [-0.416, -15.124, 9.827], [-4.99, -6.722, 9.827], [-0.277, -10.083, 9.827], [-2.772, -13.444, 9.827], [-4.851, -1.68, 9.827], [-0.139, -5.041, 9.827], [-2.633, -8.402, 9.827], [-2.911, -18.485, 9.827], [0.0, 0.0, 9.827], [-2.495, -3.361, 9.827], [-0.554, -20.166, 9.827], [-2.841, -15.964, 8.213], [-2.703, -10.923, 8.213], [-5.198, -14.284, 8.213], [-2.564, -5.882, 8.213], [-5.059, -9.242, 8.213], [-0.346, -12.603, 8.213], [-2.426, -0.84, 8.213], [-4.92, -4.201, 8.213], [-0.208, -7.562, 8.213], [-0.485, -17.645, 8.213], [-2.98, -21.006, 8.213], [-0.069, -2.521, 8.213], [-5.336, -19.325, 8.213], [-0.416, -15.124, 7.0], [-0.277, -10.083, 7.0], [-2.772, -13.444, 7.0], [-0.139, -5.041, 7.0], [-2.633, -8.402, 7.0], [-5.128, -11.763, 7.0], [0.0, 0.0, 7.0], [-2.495, -3.361, 7.0], [-4.99, -6.722, 7.0], [-5.267, -16.805, 7.0], [-0.554, -20.166, 7.0], [-4.851, -1.68, 7.0], [-2.911, -18.485, 7.0]]}, "structure_after_dft": {"cell_A": [[-7.207, 0.0, 0.0], [1.802, -21.846, 0.0], [0.0, 0.0, 31.614]], "symbols": ["Zr", "Zr", "N", "N", "Cl", "Cl", "Zr", "Zr", "N", "N", "Cl", "Cl", "Zr", "Zr", "N", "N", "Cl", "Cl", "Zr", "Zr", "N", "N", "Cl", "Cl", "Zr", "Zr", "N", "N", "Cl", "Cl", "Zr", "Zr", "N", "N", "Cl", "Cl", "Zr", "Zr", "N", "N", "Cl", "Cl", "Zr", "Zr", "N", "N", "Cl", "Cl", "Zr", "Zr", "N", "N", "Cl", "Cl", "Zr", "Zr", "N", "N", "Cl", "Cl", "Zr", "Zr", "N", "N", "Cl", "Cl", "Zr", "Zr", "N", "N", "Cl", "Cl", "Zr", "Zr", "N", "N", "Cl", "Cl", "Zr", "Zr", "N", "N", "Cl", "Cl", "Au", "Au", "Au", "Au", "Au", "Au", "Au", "Au", "Au", "Au", "Au", "Au", "Au", "Au", "Au", "Au", "Au", "Au", "Au", "Au", "Au", "Au", "Au", "Au", "Au", "Au", "Au", "Au", "Au", "Au", "Au", "Au", "Au", "Au", "Au", "Au", "Au", "Au", "Au", "Au", "Au", "Au", "Au", "Au", "Au", "Au", "Au", "Au", "Au", "Au", "Au", "Au", "Au", "Au", "Au", "Au", "Au", "Au", "Au", "Au", "Au", "Au", "Au", "Au", "Au", "Au", "Au", "Au", "Au", "Au", "Au", "Au", "Au", "Au", "Au", "Au", "Au", "Au", "Au", "Au", "Au", "Au", "Au", "Au", "Au", "Au", "Au", "Au", "Au", "Au", "Au"], "positions_A": [[-3.588, -21.437, 22.786], [-1.787, -20.399, 20.171], [-3.589, -21.438, 20.613], [-1.787, -20.398, 22.334], [-3.587, -19.355, 24.59], [-3.585, -19.36, 18.347], [-5.386, -18.315, 22.785], [-3.581, -17.277, 20.169], [-5.385, -18.315, 20.612], [-3.583, -17.277, 22.331], [-5.384, -16.236, 24.588], [-5.378, -16.237, 18.35], [0.016, -21.436, 22.788], [1.817, -20.397, 20.172], [0.016, -21.436, 20.616], [1.818, -20.396, 22.333], [0.017, -19.356, 24.59], [0.023, -19.355, 18.35], [-1.783, -18.317, 22.786], [0.018, -17.277, 20.17], [-1.782, -18.319, 20.614], [0.019, -17.278, 22.332], [-1.781, -16.236, 24.589], [-1.777, -16.24, 18.346], [-3.58, -15.195, 22.783], [-1.776, -14.157, 20.167], [-3.581, -15.195, 20.611], [-1.778, -14.157, 22.33], [-3.58, -13.116, 24.588], [-3.577, -13.118, 18.355], [-5.381, -12.074, 22.787], [-3.579, -11.031, 20.174], [-5.379, -12.074, 20.615], [-3.579, -11.033, 22.334], [-5.382, -9.995, 24.591], [-5.377, -9.99, 18.354], [0.022, -15.196, 22.786], [1.824, -14.153, 20.172], [0.025, -15.198, 20.613], [1.824, -14.156, 22.333], [0.023, -13.117, 24.59], [0.028, -13.116, 18.349], [-1.777, -12.075, 22.785], [0.025, -11.036, 20.169], [-1.777, -12.076, 20.614], [0.025, -11.036, 22.333], [-1.777, -9.994, 24.59], [-1.782, -9.998, 18.357], [-3.58, -8.952, 22.788], [-1.777, -7.911, 20.174], [-3.58, -8.95, 20.617], [-1.778, -7.911, 22.335], [-3.582, -6.873, 24.592], [-3.584, -6.864, 18.358], [-5.386, -5.833, 22.789], [-3.588, -4.792, 20.174], [-5.387, -5.833, 20.618], [-3.586, -4.792, 22.337], [-5.388, -3.75, 24.593], [-5.39, -3.752, 18.351], [0.023, -8.954, 22.787], [1.823, -7.914, 20.171], [0.023, -8.955, 20.616], [1.824, -7.914, 22.335], [0.022, -6.872, 24.592], [0.014, -6.876, 18.354], [-1.782, -5.83, 22.788], [0.022, -4.793, 20.171], [-1.783, -5.828, 20.616], [0.02, -4.791, 22.334], [-1.783, -3.751, 24.592], [-1.792, -3.745, 18.357], [-3.588, -2.711, 22.79], [-1.789, -1.671, 20.175], [-3.588, -2.711, 20.618], [-1.786, -1.671, 22.336], [-3.588, -0.63, 24.592], [-3.586, -0.629, 18.349], [0.017, -2.71, 22.786], [1.82, -1.674, 20.169], [0.015, -2.71, 20.613], [1.818, -1.672, 22.334], [0.017, -0.63, 24.591], [0.009, -0.631, 18.352], [-0.551, -20.169, 15.453], [-0.439, -15.116, 15.47], [-2.908, -18.478, 15.467], [-0.286, -10.081, 15.462], [-2.788, -13.444, 15.464], [-5.282, -16.805, 15.46], [-0.113, -5.047, 15.465], [-2.634, -8.403, 15.457], [-5.156, -11.758, 15.463], [0.018, 0.004, 15.458], [-2.479, -3.36, 15.461], [-4.985, -6.721, 15.468], [-4.828, -1.687, 15.469], [-5.331, -19.323, 14.226], [-5.218, -14.278, 14.231], [-0.494, -17.638, 14.228], [-5.064, -9.239, 14.231], [-0.366, -12.601, 14.229], [-2.856, -15.962, 14.228], [-4.903, -4.203, 14.229], [-0.204, -7.563, 14.23], [-2.719, -10.923, 14.231], [-2.971, -21.008, 14.231], [-0.049, -2.526, 14.232], [-2.551, -5.883, 14.233], [-2.411, -0.843, 14.227], [-2.911, -18.485, 12.674], [-2.772, -13.444, 12.674], [-5.267, -16.805, 12.674], [-2.633, -8.402, 12.674], [-5.128, -11.763, 12.674], [-0.416, -15.124, 12.674], [-2.495, -3.361, 12.674], [-4.99, -6.722, 12.674], [-0.277, -10.083, 12.674], [-0.554, -20.166, 12.674], [-4.851, -1.68, 12.674], [-0.139, -5.041, 12.674], [-7.207, 0.0, 12.674], [-0.485, -17.645, 11.258], [-0.346, -12.603, 11.258], [-2.841, -15.964, 11.258], [-0.208, -7.562, 11.258], [-2.703, -10.923, 11.258], [-5.198, -14.284, 11.258], [-0.069, -2.521, 11.258], [-2.564, -5.882, 11.258], [-5.059, -9.242, 11.258], [-5.336, -19.325, 11.258], [-2.426, -0.84, 11.258], [-4.92, -4.201, 11.258], [-2.98, -21.006, 11.258], [-5.267, -16.805, 9.858], [-5.128, -11.763, 9.858], [-0.416, -15.124, 9.858], [-4.99, -6.722, 9.858], [-0.277, -10.083, 9.858], [-2.772, -13.444, 9.858], [-4.851, -1.68, 9.858], [-0.139, -5.041, 9.858], [-2.633, -8.402, 9.858], [-2.911, -18.485, 9.858], [0.0, 0.0, 9.858], [-2.495, -3.361, 9.858], [-0.554, -20.166, 9.858], [-2.841, -15.964, 8.287], [-2.703, -10.923, 8.287], [-5.198, -14.284, 8.287], [-2.564, -5.882, 8.287], [-5.059, -9.242, 8.287], [-0.346, -12.603, 8.287], [-2.426, -0.84, 8.287], [-4.92, -4.201, 8.287], [-0.208, -7.562, 8.287], [-0.485, -17.645, 8.287], [-2.98, -21.006, 8.287], [-0.069, -2.521, 8.287], [-5.336, -19.325, 8.287], [-0.416, -15.124, 7.059], [-0.277, -10.083, 7.059], [-2.772, -13.444, 7.059], [-0.139, -5.041, 7.059], [-2.633, -8.402, 7.059], [-5.128, -11.763, 7.059], [0.0, 0.0, 7.059], [-2.495, -3.361, 7.059], [-4.99, -6.722, 7.059], [-5.267, -16.805, 7.059], [-0.554, -20.166, 7.059], [-4.851, -1.68, 7.059], [-2.911, -18.485, 7.059]]}}], "notes_on_the_results": {"notes": ["in the slab's own method the sheet's conduction edge lies at −0.04 eV from the Fermi level, so with 0.1 eV of smearing electrons enter that band and hold the Fermi level there; the electron barrier uses HSE06's edge with its spin–orbit shift, which lies at +0.26 eV from that one"]}, "run_times": ["starting structure from the learned potential PET-MAD, 2 runs (162 to 175 atoms): 36 to 56 s each on 16 vCPUs (AMD EPYC, Intel Xeon).", "r²SCAN+rVV10 relaxation in our DFT code, 2 runs (162 to 175 atoms): 1,502 to 1,851 s each on 60 vCPUs (AMD EPYC).", "r²SCAN+rVV10 single point in our DFT code, 2 runs (162 to 175 atoms): 354 to 358 s each on 60 vCPUs (AMD EPYC).", "r²SCAN+rVV10 single points on the whole and its two parts in our DFT code, 2 runs (162 to 175 atoms): 388 to 1,387 s each on 60 vCPUs (AMD EPYC, Intel Xeon)."]}